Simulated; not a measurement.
{"formula": "W5RhIr6", "space_group": "Immm", "property": "orbital make-up of the electronic states", "method": {"name": "r²SCAN, with Löwdin's projections of the states", "program": "our DFT code", "known_error": "In our tests on 61 crystals, our DFT code and VASP agreed within 0.05 eV on a centre and 1 point on a share nine times in ten, but another choice of orbitals often changes a share by 10 to 60% of itself, and typically moves a centre by 0.1 eV, or by 0.3 for an early metal's d and 0.7 for a metal's p."}, "notes": ["Our DFT code projects the states on free atoms' orbitals, made orthogonal by Löwdin's method, and our own script averages over energy, so counts and shares are approximate.", "A shell's centre is the mean energy of the middle 80% of its filled states, over all its element's atoms, and its marks are the means around their 10% and 90% points. Its count includes its share of the bonds, so a formally empty shell has one too.", "Energies are from the Fermi level, and states are counted down to −12 eV, or −17 for W 5d. A shell may have gaps between its marks, so its centre is a mean and needn't be a level. Weight in a distant band can pull a mark far out, and the centre too.", "Densities of states are of both spins, and are converged to about 5%, except beside narrow peaks and in dips. Those at the Fermi level are averaged over about 0.1 eV, so beside a steep edge they take in its tail.", "The rest of the states lies in shells that aren't named, such as most elements' outer s, or in no orbital, as between the atoms. Most metals' empty p shells aren't projected on, so their neighbours' counts and shares take in part of that weight.", "These states are calculated without spin–orbit coupling, which would split Ir 5d and W 5d."], "values": {"filled_shells": {"W 5d": {"electrons_per_atom": 4.9, "centre_eV": -3.47, "lower_mark_eV": -6.5, "upper_mark_eV": -0.8}, "Rh 4d": {"electrons_per_atom": 8.2, "centre_eV": -3.36, "lower_mark_eV": -6.1, "upper_mark_eV": -1.0}, "Ir 5d": {"electrons_per_atom": 7.8, "centre_eV": -3.81, "lower_mark_eV": -6.3, "upper_mark_eV": -1.2}}, "states_at_the_fermi_level_per_eV_per_atom": 0.5, "mean_states_per_eV_per_atom_in_ranges_from_the_fermi_level": {"−1.5 to 0 eV": 0.77, "−0.3 to 0 eV": 0.52, "0 to 0.3 eV": 0.52, "0 to 1.5 eV": 0.74}, "shares_at_the_fermi_level_percent": {"W 5d": 43, "Ir 5d": 35, "Rh 4d": 13, "the rest": 9}, "states_at_the_fermi_level_per_eV_per_atom_of_its_element": {"W 5d": 0.52, "Rh 4d": 0.8, "Ir 5d": 0.35}}, "structure": {"cell": {"a": 3.897, "b": 7.773, "c": 11.67}, "sites": [["W", "2a", 0, 0, 0], ["W", "4i", 0, 0, 0.3326], ["W", "4j", 0.5, 0, 0.1661], ["Rh", "2d", 0.5, 0, 0.5], ["Ir", "4h", 0, 0.2527, 0.5], ["Ir", "8l", 0, 0.2508, 0.1667]], "relaxed_in": "r²SCAN", "starting_structure": "a calculated one from the Alexandria database"}, "ground_state": {"method": "r²SCAN", "program": "our DFT code", "energy_above_hull_meV_per_atom": 49, "magnetic_order": "none"}, "notes_on_the_results": {"notes": ["Within 1.5 eV of the Fermi level the density of states, per eV and atom and averaged over about 0.1 eV, is highest (1.14) at −1.45 eV. Within 1.5 eV of the Fermi level it is lowest (0.49) at −0.05 eV."]}, "run_times": {"this_property": ["Our DFT code, r²SCAN single point with density of states (12 atoms, 10×10×10 k-mesh, 19×19×19 k-mesh for the density of states): 3.2 min on 16 vCPUs (Intel Xeon)."]}}